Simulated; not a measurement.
{"material": "amorphous Al₃₈Zr₃₆Hf₂₆ oxynitride with 27% N", "family": "amorphous high-κ oxides", "design": {"base": "Al", "second": "Hf", "second_percent": 26, "third": "Zr", "third_percent": 36, "fourth": null, "fourth_percent": 0, "nitrogen": 27}, "nominal_atomic_percent": {"Al": 14.65, "Hf": 10.02, "N": 16.59, "O": 44.87, "Zr": 13.87}, "method": "One cell of this glass, which learned potentials quenched from the melt and DFT then relaxed. One cell's values scatter about the glass's. Springs kept the hot anions from pairing. So fast a quench leaves more disorder than a real glass has, and the composition may really crystallise or unmix. VASP then calculated the cells in r²SCAN+rVV10 at one k-point, without spin. A cell counts as relaxed if no force is over 0.15 eV/Å. A learned potential proposes how the ions follow a strain or a field, and directions in which it slides are pinned. That can leave one cell's modulus a fifth too high. The moduli are Voigt's averages, an upper bound. Neighbours are counted within 1.32 times the cation's usual distance to its three nearest anions, and their means are over the cations. The mean bond length averages each kind of bond's median. The formation energy is from the elements' crystals and molecules, whose runs had their own cutoff and k-meshes, with no correction. The electrons' responses are plain r²SCAN's. The spectrum is of independent electrons on a finer mesh, with the empty bands raised by HSE06's shift. Tauc's line is fitted where α is 30,000 to 200,000 per cm, and no gap is given where it ends well below the cells' lowest transitions. The index is at 633 nm, from ε∞ in a finite field, with that spectrum's dispersion.", "check_against_measurements": {"summary": "Against measurements on dense films and bulk glasses of oxides and oxynitrides, this method's mean error, and its root-mean-square error in a change, were: density 1% low and 5% (45 cases); Young's modulus 18% low and 21% (29 cases); index 1% high and 3% (34 cases); dielectric constant κ 3% low and 37% (76 cases); Tauc gap 13% low and 23% (31 cases, and 1 with no value). Over amorphous materials of all sorts, they were 1% high and 2% for 50 bond lengths, and 1% high and 13% for 53 coordination numbers. No formation energy or thermal conductivity was compared.", "properties": {"density": {"bar": "met", "least_change_taken_as_resolved": "12%"}, "Young's modulus": {"bar": "missed, with an error in a change of 21% (23% among films), against a bar of 11% and 64% for predicting no change", "least_change_taken_as_resolved": "26%"}, "refractive index": {"bar": "missed, with an error in a change of 4.1% among films, against a bar of 3.5% and 19% for predicting no change", "least_change_taken_as_resolved": "7%"}, "dielectric constant κ": {"bar": "missed, with an error in a change of 37% (45% among films), against a bar of 15% and 90% for predicting no change", "least_change_taken_as_resolved": "57%"}, "Tauc gap": {"bar": "missed, with an error in a change of 23%, against a bar of 9% and 39% for predicting no change", "least_change_taken_as_resolved": "26%"}, "mean bond length": {"bar": "missed, with an error in a change of 2.7% among films, against a bar of 2% and 22% for predicting no change", "least_change_taken_as_resolved": "4%"}, "mean coordination number": {"bar": "missed, with an error in a change of 13% (15% among films), against a bar of 10% and 69% for predicting no change", "least_change_taken_as_resolved": "17%"}}}, "known_limit": "In the comparison with measurements, five of nine films with much La or Zr had a calculated κ of 1.6 to 1.8 times the measured one, though two of LaLuO₃ had a third too little. So a rise in κ that comes from adding either may not be real.", "atoms_in_the_cell": {"Al": 15, "Hf": 10, "N": 17, "O": 45, "Zr": 14}, "density_g_per_cm3": 6.209, "youngs_modulus_gpa": 160.066, "mean_coordination": 5.564, "mean_bond_length_angstrom": 2.05, "formation_energy_ev_per_atom": -2.921, "static_dielectric_constant": 22.61, "refractive_index": 2.236, "tauc_gap_ev": 3.62, "bulk_modulus_gpa": 126.422, "shear_modulus_gpa": 62.09, "electronic_dielectric_constant": 4.77, "hse06_gap_between_levels_at_gamma_ev": 3.811, "failures": [], "structure_from_the_learned_potential": {"cubic_cell_side_angstrom": 10.584, "positions_angstrom": {"Al": [[6.899, 7.409, 7.324], [3.796, 5.358, 10.347], [10.542, 2.271, 6.781], [8.023, 5.412, 5.747], [3.014, 7.172, 4.683], [1.751, 6.992, 0.386], [10.259, 9.584, 5.956], [9.244, 10.005, 3.516], [9.507, 4.788, 7.853], [2.1, 9.752, 8.643], [4.593, 7.434, 8.746], [9.669, 0.39, 8.872], [7.242, 10.26, 5.97], [1.843, 4.748, 2.054], [0.57, 7.512, 2.69]], "Hf": [[2.038, 6.33, 8.058], [5.461, 2.842, 10.451], [3.095, 1.501, 1.038], [6.022, 0.517, 2.08], [4.598, 5.234, 6.286], [7.071, 2.725, 7.501], [2.398, 10.075, 3.479], [8.2, 2.649, 4.431], [6.522, 10.447, 9.327], [0.637, 10.226, 0.68]], "N": [[4.139, 10.247, 2.379], [3.555, 7.283, 10.32], [6.955, 6.749, 2.349], [8.804, 7.009, 0.035], [2.567, 10.447, 10.295], [3.387, 2.83, 9.877], [8.403, 6.247, 7.814], [5.056, 7.361, 6.828], [4.591, 2.619, 2.001], [5.539, 1.613, 8.418], [1.657, 8.534, 1.614], [2.679, 5.938, 6.036], [10.397, 1.52, 10.288], [1.416, 0.767, 2.151], [4.566, 7.043, 3.695], [8.999, 3.417, 6.657], [5.503, 4.888, 0.323]], "O": [[4.788, 4.469, 4.289], [5.719, 9.767, 5.221], [4.078, 3.173, 6.381], [7.37, 1.415, 5.981], [1.342, 2.479, 7.938], [1.436, 6.787, 4.002], [7.148, 1.665, 0.724], [6.297, 9.369, 0.584], [8.641, 9.597, 5.189], [7.27, 7.036, 5.505], [10.457, 8.245, 7.0], [8.172, 1.372, 8.754], [1.988, 5.181, 9.946], [7.303, 9.687, 2.982], [4.838, 9.306, 8.895], [0.697, 2.857, 5.34], [2.915, 0.168, 7.394], [8.543, 9.616, 9.65], [7.52, 4.567, 4.097], [0.773, 7.237, 9.481], [1.928, 4.084, 3.653], [2.989, 8.904, 5.115], [9.41, 7.601, 2.855], [7.223, 3.662, 9.341], [9.877, 4.105, 9.443], [4.973, 0.728, 0.213], [0.389, 9.664, 4.294], [0.378, 9.735, 9.122], [6.303, 7.12, 9.099], [1.518, 3.166, 1.325], [8.274, 4.391, 1.087], [6.546, 4.515, 6.599], [3.982, 5.54, 8.398], [3.336, 5.44, 1.591], [0.559, 5.164, 7.321], [9.425, 1.21, 3.753], [2.718, 8.245, 7.885], [9.626, 5.697, 4.868], [9.727, 3.596, 3.129], [10.162, 0.529, 7.026], [0.661, 5.996, 1.621], [6.433, 1.843, 3.7], [9.516, 9.877, 1.732], [2.787, 1.33, 4.298], [7.076, 9.338, 7.491]], "Zr": [[0.911, 5.049, 5.224], [0.73, 2.321, 3.359], [5.237, 5.439, 2.483], [8.723, 2.699, 10.55], [1.164, 3.234, 9.794], [9.592, 7.901, 8.832], [4.005, 9.201, 0.494], [8.088, 8.431, 1.215], [8.781, 5.552, 2.718], [6.308, 7.989, 3.994], [4.312, 9.256, 6.643], [3.54, 2.029, 7.912], [7.361, 5.667, 10.074], [4.43, 2.528, 4.03]]}}, "structure_relaxed_by_dft": {"cubic_cell_side_angstrom": 10.577, "positions_angstrom": {"Al": [[6.9, 7.403, 7.322], [3.788, 5.354, 10.323], [10.536, 2.259, 6.768], [8.013, 5.391, 5.73], [3.0, 7.166, 4.68], [1.768, 6.981, 0.408], [10.273, 9.541, 5.95], [9.23, 9.98, 3.524], [9.503, 4.786, 7.841], [2.1, 9.757, 8.628], [4.581, 7.432, 8.731], [9.664, 0.401, 8.857], [7.262, 10.244, 5.988], [1.83, 4.751, 2.047], [0.559, 7.528, 2.712]], "Hf": [[2.021, 6.346, 8.058], [5.463, 2.857, 10.459], [3.089, 1.517, 1.018], [6.031, 0.512, 2.085], [4.602, 5.246, 6.266], [7.043, 2.724, 7.492], [2.41, 10.047, 3.454], [8.205, 2.63, 4.432], [6.521, 10.445, 9.334], [0.623, 10.211, 0.669]], "N": [[4.166, 10.205, 2.392], [3.553, 7.287, 10.303], [6.935, 6.752, 2.36], [8.802, 7.011, 0.034], [2.569, 10.458, 10.275], [3.381, 2.863, 9.866], [8.399, 6.245, 7.835], [5.054, 7.367, 6.832], [4.598, 2.622, 2.001], [5.535, 1.594, 8.423], [1.669, 8.535, 1.632], [2.674, 5.939, 6.04], [10.41, 1.535, 10.268], [1.421, 0.762, 2.134], [4.55, 7.028, 3.701], [8.983, 3.415, 6.654], [5.499, 4.905, 0.317]], "O": [[4.771, 4.461, 4.283], [5.731, 9.766, 5.242], [4.127, 3.164, 6.386], [7.366, 1.405, 5.987], [1.337, 2.482, 7.924], [1.425, 6.785, 4.01], [7.142, 1.663, 0.734], [6.301, 9.375, 0.595], [8.648, 9.564, 5.199], [7.257, 7.012, 5.506], [10.492, 8.202, 6.997], [8.166, 1.382, 8.749], [1.969, 5.203, 9.948], [7.318, 9.68, 2.993], [4.847, 9.308, 8.886], [0.676, 2.86, 5.325], [2.91, 0.171, 7.376], [8.556, 9.636, 9.663], [7.511, 4.543, 4.092], [0.778, 7.262, 9.502], [1.911, 4.089, 3.644], [2.993, 8.894, 5.106], [9.39, 7.597, 2.853], [7.192, 3.655, 9.334], [9.853, 4.11, 9.436], [4.97, 0.734, 0.222], [0.39, 9.616, 4.277], [0.384, 9.747, 9.106], [6.287, 7.118, 9.087], [1.514, 3.168, 1.314], [8.243, 4.403, 1.072], [6.547, 4.53, 6.598], [3.964, 5.534, 8.384], [3.312, 5.459, 1.573], [0.555, 5.166, 7.318], [9.43, 1.185, 3.767], [2.729, 8.253, 7.883], [9.612, 5.672, 4.847], [9.688, 3.564, 3.078], [10.152, 0.515, 7.01], [0.641, 6.001, 1.642], [6.451, 1.831, 3.693], [9.513, 9.864, 1.738], [2.784, 1.329, 4.268], [7.121, 9.315, 7.504]], "Zr": [[0.912, 5.051, 5.223], [0.727, 2.318, 3.34], [5.224, 5.43, 2.477], [8.713, 2.699, 10.552], [1.154, 3.251, 9.78], [9.588, 7.905, 8.84], [4.006, 9.196, 0.489], [8.079, 8.424, 1.227], [8.781, 5.536, 2.705], [6.289, 7.986, 4.005], [4.303, 9.257, 6.641], [3.538, 2.029, 7.913], [7.356, 5.668, 10.035], [4.445, 2.517, 4.043]]}}, "run_times": ["melt and quench on the learned potential PET-MAD-S 1.6 (with VASP's single points, to correct its pressure), 6 runs (99 to 101 atoms): 7,672 to 8,318 s each on 4 vCPUs (AMD EPYC).", "r²SCAN+rVV10 relaxation in VASP, 6 runs (99 to 101 atoms): 303 to 1,517 s each on 16 vCPUs (AMD EPYC, Intel Xeon).", "r²SCAN response to a field in VASP, 4 runs (99 to 101 atoms): 840 to 1,816 s each on 16 vCPUs (AMD EPYC, Intel Xeon).", "r²SCAN+rVV10 force constants in VASP, 4 runs (99 to 101 atoms): 629 to 792 s each on 16 vCPUs (AMD EPYC).", "r²SCAN+rVV10 elastic constants in VASP, 6 runs (99 to 101 atoms): 721 to 1,749 s each on 16 vCPUs (AMD EPYC).", "HSE06 levels in VASP, 4 runs (99 to 101 atoms): 220 to 236 s each on 16 vCPUs (AMD EPYC).", "r²SCAN optical spectrum in VASP, 4 runs (99 to 101 atoms): 484 to 923 s each on 16 vCPUs (AMD EPYC, Intel Xeon)."]}